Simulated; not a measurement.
{"formula": "Ta5W3", "space_group": "P4/mmm", "property": "optical response and colour of a metal", "method": {"name": "r²SCAN", "program": "dft", "known_error": "In our tests on 21 metals, its reflectance near 633 nm missed the measured one by 4 percentage points in the median, but by 19 to 28 in copper, TiN and AuAl₂, and in an earlier test by 38 in VN."}, "notes": ["The spectrum is that of independent particles, without local fields or spin–orbit coupling. The free electrons' damping isn't calculated, but taken as 0.1 eV. The transitions between bands are smeared by 0.1 eV, and their lifetimes, which would smooth peaks and dips, are left out.", "A reflectance is a flat surface's at normal incidence, and the colour is that of its mirror reflection in daylight. They and ε are means over polarisations. The film is free-standing and has that mean ε, and the sunlight is AM1.5G. The sphere is far smaller than the wavelength, and a value for a range is a mean over photon energy.", "The lowest plasmon is taken as the first energy at which ε₁ rises through zero with an ε₂ under 2, or under 5 if that zero is sharp. The strongest peak of energy loss can lie far higher. Over 8 eV ε₁ often grazes zero, so the plasmon can be many eV wide, and another zero could have counted. Its energy hasn't been tested against measurement."], "values": {"unscreened_plasma_energy_of_free_electrons_eV": 6.9, "least_unscreened_plasma_energy_over_polarisations_eV": 5.59, "polarisation_of_plasmon_and_onset": "across c", "lowest_plasmon_eV": 23.92, "interband_onset_eV": null, "reflectance_percent": {"450 nm": 50, "550 nm": 52, "633 nm": 52, "650 nm": 52}, "permittivity_at_633_nm": {"ε1": 1.7, "ε2": 20}, "interband_ε2": {"0.5 eV": 47, "0.75 eV": 43, "1 eV": 29, "1.25 eV": 15, "1.5 eV": 15, "2 eV": 19, "3 eV": 17, "5 eV": 18}, "colour_CIELAB": {"L*": 77, "a*": -1, "b*": 2, "C*": 2}, "sunlight_absorbed_by_an_opaque_piece_percent": 37, "daylight_through_a_10_nm_film_percent": 22, "width_of_hyperbolic_range_eV": 0.0, "absorption_of_a_small_sphere_in_water_um2_per_um3": {"400 to 700 nm": 13, "700 to 1350 nm": 5.8}, "mean_interband_ε2_from_800_to_2500_nm": 28}, "structure": {"cell": {"a": 3.244, "c": 13.003}, "sites": [["Ta", "1a", 0, 0, 0], ["Ta", "2g", 0, 0, 0.244], ["Ta", "2h", 0.5, 0.5, 0.3788], ["W", "1b", 0, 0, 0.5], ["W", "2h", 0.5, 0.5, 0.1248]], "relaxed_in": "r²SCAN", "starting_structure": "a calculated one from the Open Quantum Materials Database"}, "ground_state": {"method": "r²SCAN", "program": "dft", "energy_above_hull_meV_per_atom": 2, "magnetic_order": "none"}, "notes_on_the_results": {"notes": ["The free electrons' plasma energy is 6.90 eV (7.5 across c and 5.6 along c). The plasmon is given for light polarised across c, where the crystal conducts best. That polarisation's ε₁ first rises through zero at 1.68 eV, but with an ε₂ of 17 that is too damped to count as a plasmon. The lowest zero that is sharp, or has little loss, is the plasmon at 23.92 eV.", "Up to 8 eV, the mean ε₂ of the transitions between bands has local peaks of 20 at 2.2 eV and 19 at 5.3 eV. For light polarised across c, the ε₂ of the transitions between bands is already over 1 at 0.3 eV, the lowest energy that is looked at, so no onset is given. A clear window, in which it stays under 1 just above the plasmon, is looked for only where the plasmon lies under 5 eV.", "At 633 nm, by axis, ε is 2.7 + 20i across c and −0.31 + 19i along c. Depending on the polarisation, it reflects 51% across c and 53% along c, a contrast of 2 points.", "The absorption of a small sphere of it in water has no strong, clear peak between 0.5 and 5 eV, but rises to 27 μm² per μm³ by 5 eV. The sphere's plasmon needs ε₁ near −3.5 and a small ε₂.", "From 1.69 eV to 2.00 eV, ε₁ is negative for one polarisation and positive for another. But to count as hyperbolic it has to be larger in size than ε₂ in both, and no such range is 0.05 eV wide. Within that stretch it comes nearest at 1.82 eV, where ε is 1.9 + 19i across c and −2.0 + 19i along c."]}, "run_times": {"this_property": ["r²SCAN single point with independent-particle optics (8 atoms, 484 k-points, 81 empty bands): 13 min on 4 vCPUs (AMD EPYC)."]}}